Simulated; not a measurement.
{"formula": "Pb5(PO4)3F", "space_group": "P6_3/m", "property": "band gap under pressure", "method": {"name": "r²SCAN, from cells of slightly less and more volume with the shape and atoms relaxed, at 0 K", "program": "dft", "known_error": "In our tests of r²SCAN on nine mostly stiff crystals without moments, the gap's dE/d ln V was on average 1.0 eV from the measured one and its dE/dP 7 meV per GPa, though a soft crystal's error per GPa can be many times that."}, "notes": ["The slopes leave out spin–orbit coupling, which can change them.", "The remaining notes are on the crystal's structure and ground state.", "The gap in r²SCAN is typically 20 to 30% too narrow, by our tests.", "With spin–orbit coupling a gap in r²SCAN is usually too narrow, so it needn't be nearer the real one than the gap without."], "caution": "Some of these results are doubtful; see the notes after them.", "structure": {"cell": {"a": 9.896, "c": 7.41}, "sites": [["Pb", "4f", "1/3", "2/3", 0.0033], ["Pb", "6h", 0.2491, 0.0008, 0.25], ["P", "6h", 0.403, 0.3706, 0.25], ["O", "6h", 0.1444, 0.6603, 0.25], ["O", "6h", 0.5362, 0.121, 0.25], ["O", "12i", 0.0858, 0.3486, 0.5822], ["F", "2a", 0, 0, 0.25]], "relaxed_in": "r²SCAN", "starting_structure": "a calculated one from the Materials Project"}, "values": {"gap_slope_with_pressure_meV_per_GPa": 10.2, "gap_slope_with_log_volume_eV": -0.75, "least_direct_gap_slope_with_log_volume_eV": -1.8, "hydrostatic_bulk_modulus_GPa": 73.4}, "ground_state": {"method": "r²SCAN", "program": "dft", "energy_above_hull_meV_per_atom": 0, "band_gap_eV": 4.25, "band_gap_with_spin_orbit_eV": 3.75, "magnetic_order": "none"}, "notes_on_the_results": {"notes": ["With 2% less and more volume (steps of 0.02 in ln V), and the shape and atoms relaxed, the pressure changes by +1.59 and −1.35 GPa, which is a bulk modulus of 73.4 GPa. Each 1% of volume changes a by 0.34% and c by 0.32%.", "The r²SCAN gap changes by +16 meV when squeezed and by −14 meV when stretched, so dE/d ln V is −0.75 eV and dE/dP is 10.2 meV per GPa.", "The least direct gap changes by +37 meV when squeezed and by −35 meV when stretched, so its dE/d ln V is −1.80 eV and its dE/dP is 24.5 meV per GPa.", "A slope of under 1 eV in the volume is within the method's error, so even its sign is unsure.", "The remaining notes are on the crystal's structure and ground state.", "The ground state's band edges weren't searched for again with spin–orbit coupling, so its gap with that may be too wide."]}, "run_times": {"this_property": ["r²SCAN relaxation in a fixed cell, 5 runs (42 atoms, 80 k-points): from 15 s (1 step) to 51 s (6 steps) on 16 vCPUs (AMD EPYC), summing to 2.5 min.", "r²SCAN single point with band energies, 3 runs (42 atoms, 3×3×3 k-mesh, bands at 25 k-points): 16 to 20 s each on 16 vCPUs (AMD EPYC), summing to 56 s.", "Together these used 56 vCPU-minutes."]}}